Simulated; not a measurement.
{"subject": "A step of wet etching: the Ge–Si bond of Ge(OSiH₃)₂(SiH₃)–SiH₃, attacked in water by HF, with 3 further water molecules", "context": "The cluster is a free molecule that stands for one site of SiGe under its native oxide, with no lattice to hold it. The etchant is met in dilute HF. Clusters and etchants are crossed systematically, so this needn't be a workable etch, and one step's rate isn't a film's etch rate.", "cluster_smiles": "[SiH3][O][Ge:1]([SiH3])([O][SiH3])[SiH3:2]", "etchant_smiles": "[FH:3]", "numbered_atoms": "1 is the centre, 2 leaves it, and 3 or an atom like it attacks. Protons on N, O, S and halogens are free to move, so the names are of the starting forms.", "total_charge": 0, "method": {"search": "A learned potential (OrbMol-v2), with a correction for the solvent that we fitted to DFT, searched at random for the complexes, intermediates and saddles, with protons passing directly or by way of the other molecules. It kept only paths on which the named etchant breaks the named bond, though a water may bind the centre too, and which leave the cluster's other bonds whole. So an attack by another of the molecules, on another bond or on a capping group may be faster. Most of that search ran on a quicker network that we taught to copy the potential, which then refined the lowest. All structures are closed shells, so no path by way of radicals, or of the solid's own electrons and holes, was searched.", "structures_and_vibrations": "B3LYP-D4 in PySCF, in a C-PCM continuum of water with SMD's radii (but at least 2 Å for metals), then converged the lowest candidates, followed each saddle downhill to both its ends by relaxations in short steps, and gave the vibrations, by differences of its forces. Its basis is def2-SVP on H to F, and def2-TZVP on heavier atoms without the main groups' f functions, with diffuse functions on N, chalcogens and halogens. Every structure, vibration and energy here is from DFT or beyond. ", "energies": "Final energies are single points by PySCF, in the def2-TZVPD basis with density fitting, in SMD's continuum of water at 25 °C, with SMD18's radii for Br and I and at least 2 Å for each metal. Elements past Kr have def2's scalar-relativistic core potentials, and there is no other relativity, no spin–orbit coupling and no counterpoise correction. The second continuum is C-PCM, with 1.2 times the van der Waals radii (1.32 Å for H, and at least 2.4 Å for metals) and no surface tensions. The values in a vacuum are on the same structures. There most ions with two or more negative charges don't bind their last electrons, which only the basis holds in. CCSD(T) is a composite estimate of its basis limit in a vacuum, with ωB97M-V's solvation energy added: Hartree–Fock in quadruple zeta, MP2's correlation extrapolated from triple and quadruple zeta (both by PySCF), and Psi4's DLPNO-CCSD(T) less its local MP2 in triple zeta, with its normal cut-offs, but for a tight one on pairs and looser ones on triples. The bases are jun-cc-pV(n+d)Z for H, B to F and Al to Cl, cc-pwCVnZ for the d block, and aug-cc-pwCVnZ less its highest diffuse shell for the heavier p block, with core potentials from Cu on. The d block's outer cores and the heavier p block's d shells are correlated, and other cores are frozen. On 14 small reactions of ours, the local approximation was 0.014 eV (0.6% of their mean size) from canonical CCSD(T) on average, and at most 0.04 eV (3%), and bound every complex a little too weakly.", "charges_and_bond_orders": "Charges, Wiberg's bond orders (both in intrinsic atomic orbitals) and frontier levels are ωB97M-V's in SMD. Atoms are numbered by their lines in that point's own structure, and angles are in degrees.", "free_energies": "A free energy adds to each method's energy the zero-point and thermal terms of a rigid rotor and harmonic oscillator, with Grimme's free-rotor entropy for soft modes, at 1 mol/L. Each state is the lowest arrangement that was found for it, with no symmetry number or entropy of conformers, so values are for one bond. Changes of conformer and of hydrogen bonds, the moves of protons away from an intermediate's centre or within the reactants' and products' complexes, and a metal's uptake of water are all taken to be fast.", "barriers_and_rates": "The barrier is the largest rise in free energy along the path, from the separate reactants, their complex, or any intermediate that is reached before that rise's top. B3LYP-D4, with estimated thermal terms, judges which minima off the path are so reached. But where such a minimum seemed deep enough to raise the barrier, and its way in lay within about 30 kJ/mol of that top, ωB97M-V at 25 °C settles it for all methods. Every method's barrier is along the path that is lowest by ωB97M-V, which needn't be its own lowest. Rates are Eyring's, with no tunnelling or recrossing. The continuum is that of pure water at 25 °C at every temperature, which is a rough stand-in for a hot or concentrated bath, and its own entropy is counted in the energy. Bringing molecules together costs a gas's entropy here, so a barrier from the separate reactants probably grows too fast with temperature, by roughly 15 kJ/mol in 100 K, and these rates give no reliable activation energy."}, "known_errors": "These calculations missed their check against measurements, in every method. On 31 measured rates of molecules in water, ωB97M-V's barriers are 13 kJ/mol (17%) off on average, which is over a hundredfold in rate. It orders 49 of 53 clearly different pairs of molecules' rates rightly, but its differences are about as far off as the measured ones are large. Against 19 etch rates of Si, Ge and their compounds, each taken as one site's barrier, it's 27 kJ/mol (30%) off, and orders only 16 of 21 clear pairs rightly, so it doesn't predict selectivities. Its 22 activation energies are 30 kJ/mol (51%) too low on average. No molecule tested an oxidation, fluoride's attack on Si, or any bond of Si or Ge but Si–O, and nothing tested HfO₂, ZrO₂, a low-k film or any III–V compound but AlN. For bonds of Ge, ωB97M-V rightly makes SiGe slower than Si in TMAH, but with a barrier 40 kJ/mol (46%) too high. That of Ge in H₂O₂ is 57 (83%) too high, which wrongly makes it slower than Si there, though it really etches far faster. In our own tests, three new searches in place of the one, with an earlier and less thorough way of following them up, moved 102 barriers by 4 kJ/mol (6%) on average, 13 of them by over 10, and by at most 26. Converging and vibrating the structures again in a triple-zeta basis on every atom moved 21 smaller cases' barriers by 1.2 kJ/mol (1.4%) on average, and by at most 4. The forces leave out the grid's response. Adding it, on a finer grid, moved 34 structures' free energies by 0.3 kJ/mol on average (0.4% of a typical barrier), and by at most 3.", "separate_reactants": {"about": "The zero of every level is the cluster alone at 1 mol/L, and the etchant together with its waters at 1 mol/L, each in the continuum.", "cluster": {"centre": "Ge3", "centre's_charge": 0.85, "centre's_neighbours": [{"atoms": "Ge3–Si5", "group": "SiH₃, which leaves", "length_ang": 2.408, "bond_order": 0.93, "charge": 0.42}, {"atoms": "Ge3–O2", "group": "O(Si)", "length_ang": 1.819, "bond_order": 0.71, "charge": -0.98, "hydrogen_bonds_accepted": 0, "angle_from_the_leaving_atom": 110}, {"atoms": "Ge3–Si4", "group": "SiH₃", "length_ang": 2.4, "bond_order": 0.94, "charge": 0.45, "angle_from_the_leaving_atom": 126}, {"atoms": "Ge3–O6", "group": "O(Si)", "length_ang": 1.822, "bond_order": 0.7, "charge": -0.98, "hydrogen_bonds_accepted": 0, "angle_from_the_leaving_atom": 106}], "highest_filled_eV": -9.34, "lowest_empty_eV": 0.742}, "etchant_with_its_waters": {"molecules": "HF + 3 H₂O", "highest_filled_eV": -11.694}}, "mechanism": "associative: the centre takes a new group, and the bond breaks afterwards", "lowest_path_found": [{"point": "the reactants' complex", "molecules": "GeSi₄H₁₂O₂ + HF + 3 H₂O", "free_energy_at_25_C_kJ_per_mol": {"ωB97M-V": 26.3, "PBE0-D3(BJ)": 23.3, "r²SCAN-D4": 26.5, "LC-ωPBE-D3(BJ)": 23.8, "ωB97M-V in C-PCM": 28.0}, "energy_without_thermal_terms_by_ωB97M-V_kJ_per_mol": -28.6, "centre": "Ge3", "centre's_charge": 0.82, "centre's_neighbours": [{"atoms": "Ge3–Si7", "group": "SiH₃, which leaves", "length_ang": 2.411, "bond_order": 0.93, "charge": 0.43}, {"atoms": "Ge3–O2", "group": "O(Si)", "length_ang": 1.832, "bond_order": 0.69, "charge": -0.95, "hydrogen_bonds_accepted": 1, "angle_from_the_leaving_atom": 106}, {"atoms": "Ge3–Si4", "group": "SiH₃", "length_ang": 2.405, "bond_order": 0.94, "charge": 0.45, "angle_from_the_leaving_atom": 124}, {"atoms": "Ge3–O5", "group": "O(Si)", "length_ang": 1.834, "bond_order": 0.69, "charge": -0.95, "hydrogen_bonds_accepted": 1, "angle_from_the_leaving_atom": 109}]}, {"point": "saddle 1", "what": "Between the two ends of its descents, Ge3–F8 forms, H24 moves from F8 to O11 and H29 moves from O11 to O9.", "unstable_mode_per_cm": "633i", "that_mode_mostly_changes": ["O11–H29", "O9–H29"], "free_energy_at_25_C_kJ_per_mol": {"ωB97M-V": 42.4, "PBE0-D3(BJ)": 42.8, "r²SCAN-D4": 34.3, "LC-ωPBE-D3(BJ)": 42.1, "ωB97M-V in C-PCM": 52.3}, "energy_without_thermal_terms_by_ωB97M-V_kJ_per_mol": -11.8, "note": "By ωB97M-V, with the thermal terms, it lies under a neighbouring minimum, and so is no barrier from that side.", "centre": "Ge3", "centre's_charge": 0.83, "centre's_neighbours": [{"atoms": "Ge3–Si7", "group": "SiH₃, which leaves", "length_ang": 2.387, "bond_order": 0.94, "charge": 0.45}, {"atoms": "Ge3–O2", "group": "O(Si)", "length_ang": 1.855, "bond_order": 0.65, "charge": -0.94, "hydrogen_bonds_accepted": 1, "angle_from_the_leaving_atom": 110}, {"atoms": "Ge3–Si4", "group": "SiH₃", "length_ang": 2.391, "bond_order": 0.94, "charge": 0.44, "angle_from_the_leaving_atom": 127}, {"atoms": "Ge3–O5", "group": "O(Si)", "length_ang": 1.881, "bond_order": 0.6, "charge": -1.01, "hydrogen_bonds_accepted": 0, "angle_from_the_leaving_atom": 101}, {"atoms": "Ge3–F8", "group": "F", "length_ang": 2.347, "bond_order": 0.17, "charge": -0.68, "hydrogen_bonds_accepted": 1, "angle_from_the_leaving_atom": 78}], "other_changing_bonds": [{"atoms": "F8–H24", "length_ang": 1.389, "bond_order": 0.22}, {"atoms": "O9–H29", "length_ang": 1.203, "bond_order": 0.42}, {"atoms": "O11–H24", "length_ang": 1.05, "bond_order": 0.61}, {"atoms": "O11–H29", "length_ang": 1.214, "bond_order": 0.42}]}, {"point": "intermediate 1", "what": "an adduct", "molecules": "GeSi₄H₁₂O₂F⁻ + H₃O⁺ + 2 H₂O", "free_energy_at_25_C_kJ_per_mol": {"ωB97M-V": 50.1, "PBE0-D3(BJ)": 52.7, "r²SCAN-D4": 45.0, "LC-ωPBE-D3(BJ)": 52.5, "ωB97M-V in C-PCM": 62.7}, "energy_without_thermal_terms_by_ωB97M-V_kJ_per_mol": -16.4, "centre": "Ge3", "centre's_charge": 0.85, "centre's_neighbours": [{"atoms": "Ge3–Si7", "group": "SiH₃, which leaves", "length_ang": 2.388, "bond_order": 0.94, "charge": 0.44}, {"atoms": "Ge3–O2", "group": "O(Si)", "length_ang": 1.868, "bond_order": 0.63, "charge": -0.93, "hydrogen_bonds_accepted": 1, "angle_from_the_leaving_atom": 111}, {"atoms": "Ge3–Si4", "group": "SiH₃", "length_ang": 2.392, "bond_order": 0.94, "charge": 0.43, "angle_from_the_leaving_atom": 129}, {"atoms": "Ge3–O5", "group": "O(Si)", "length_ang": 1.916, "bond_order": 0.55, "charge": -1.02, "hydrogen_bonds_accepted": 0, "angle_from_the_leaving_atom": 98}, {"atoms": "Ge3–F8", "group": "F", "length_ang": 2.157, "bond_order": 0.26, "charge": -0.68, "hydrogen_bonds_accepted": 1, "angle_from_the_leaving_atom": 82}]}, {"point": "saddle 2", "what": "Between the two ends of its descents, Ge3–Si7 breaks and H30 moves from O11 to Si7.", "unstable_mode_per_cm": "63i", "that_mode_mostly_changes": ["Ge3–Si7"], "free_energy_at_25_C_kJ_per_mol": {"ωB97M-V": 155.5, "PBE0-D3(BJ)": 154.4, "r²SCAN-D4": 150.3, "LC-ωPBE-D3(BJ)": 163.3, "ωB97M-V in C-PCM": 171.0}, "energy_without_thermal_terms_by_ωB97M-V_kJ_per_mol": 99.1, "centre": "Ge3", "centre's_charge": 1.3, "centre's_neighbours": [{"atoms": "Ge3–Si7", "group": "SiH₃, which leaves", "length_ang": 3.271, "bond_order": 0.17, "charge": -0.2}, {"atoms": "Ge3–O2", "group": "O(Si)", "length_ang": 1.796, "bond_order": 0.72, "charge": -0.95, "hydrogen_bonds_accepted": 1, "angle_from_the_leaving_atom": 88}, {"atoms": "Ge3–Si4", "group": "SiH₃", "length_ang": 2.388, "bond_order": 0.9, "charge": 0.46, "angle_from_the_leaving_atom": 80}, {"atoms": "Ge3–O5", "group": "O(Si)", "length_ang": 1.781, "bond_order": 0.74, "charge": -0.96, "hydrogen_bonds_accepted": 0, "angle_from_the_leaving_atom": 74}, {"atoms": "Ge3–F8", "group": "F", "length_ang": 1.819, "bond_order": 0.55, "charge": -0.61, "hydrogen_bonds_accepted": 0, "angle_from_the_leaving_atom": 173}], "other_changing_bonds": [{"atoms": "Si7–H30", "length_ang": 2.237, "bond_order": 0.19}, {"atoms": "O11–H30", "length_ang": 1.03, "bond_order": 0.66}]}, {"point": "the products' complex", "molecules": "GeSi₃H₉O₂F + SiH₄ + 3 H₂O", "free_energy_at_25_C_kJ_per_mol": {"PBE0-D3(BJ)": 12.7, "r²SCAN-D4": 2.8, "LC-ωPBE-D3(BJ)": 0.0, "ωB97M-V in C-PCM": 1.3}, "energy_without_thermal_terms_by_ωB97M-V_kJ_per_mol": -58.9, "centre": "Ge3", "centre's_charge": 1.36, "centre's_neighbours": [{"atoms": "Ge3–Si7", "group": "SiH₄, which leaves", "length_ang": 4.398, "bond_order": 0, "charge": 0.57}, {"atoms": "Ge3–O2", "group": "O(Si)", "length_ang": 1.782, "bond_order": 0.76, "charge": -0.95, "hydrogen_bonds_accepted": 1}, {"atoms": "Ge3–Si4", "group": "SiH₃", "length_ang": 2.397, "bond_order": 0.91, "charge": 0.48}, {"atoms": "Ge3–O5", "group": "O(Si)", "length_ang": 1.791, "bond_order": 0.72, "charge": -0.95, "hydrogen_bonds_accepted": 1}, {"atoms": "Ge3–F8", "group": "F", "length_ang": 1.788, "bond_order": 0.61, "charge": -0.58, "hydrogen_bonds_accepted": 0}], "imaginary_modes_counted_as_real_per_cm": ["11i"]}], "barrier": {"at_25_C_kJ_per_mol": {"ωB97M-V": 155.5, "PBE0-D3(BJ)": 154.4, "r²SCAN-D4": 150.3, "LC-ωPBE-D3(BJ)": 163.3, "ωB97M-V in C-PCM": 171.0}, "range_over_the_methods_kJ_per_mol": 20.7, "that_range_as_percent_of_ωB97M-V's_barrier": 13, "by_ωB97M-V_it_runs": "from the separate reactants to saddle 2", "its_parts_by_ωB97M-V_kJ_per_mol": {"energy_in_a_vacuum": 160.6, "the_continuum": -61.5, "zero_point_energy": 3.0, "thermal_enthalpy": 0.3, "minus_T_times_entropy": 53.1}, "the_same_rise_by_the_structures'_B3LYP-D4_kJ_per_mol": 171.9}, "rates": [{"celsius": 25, "barrier_by_ωB97M-V_kJ_per_mol": 155.5, "log10_of_the_rate_per_second_with_1_mol_per_L_of_etchant": {"ωB97M-V": -14.5, "PBE0-D3(BJ)": -14.3, "r²SCAN-D4": -13.5, "LC-ωPBE-D3(BJ)": -15.8, "ωB97M-V in C-PCM": -17.2}, "log10_of_the_dilute_rate_constant_from_the_separate_reactants_by_ωB97M-V_L_per_mol_s": -14.5}, {"celsius": 80, "barrier_by_ωB97M-V_kJ_per_mol": 165.6, "log10_of_the_rate_per_second_with_1_mol_per_L_of_etchant": {"ωB97M-V": -11.6, "PBE0-D3(BJ)": -11.5, "r²SCAN-D4": -10.8, "LC-ωPBE-D3(BJ)": -12.8, "ωB97M-V in C-PCM": -13.9}}], "another_path": {"mechanism": "direct: no adduct of the new group was found to lie on the path", "points": ["the reactants' complex", {"point": "saddle 3", "what": "Between the two ends of its descents, Ge3–F8 forms, Ge3–Si7 breaks, H24 moves from O9 to O10, H26 moves from F8 to O9, H28 moves from O10 to O11 and H30 moves from O11 to Si7.", "unstable_mode_per_cm": "396i", "that_mode_mostly_changes": ["O10–H28", "O11–H28"], "free_energy_at_25_C_kJ_per_mol": {"ωB97M-V": 156.9, "PBE0-D3(BJ)": 154.3, "r²SCAN-D4": 148.3, "LC-ωPBE-D3(BJ)": 164.2, "ωB97M-V in C-PCM": 168.6}, "energy_without_thermal_terms_by_ωB97M-V_kJ_per_mol": 107.8, "centre": "Ge3", "centre's_charge": 1.31, "centre's_neighbours": [{"atoms": "Ge3–Si7", "group": "SiH₃, which leaves", "length_ang": 3.382, "bond_order": 0.13, "charge": -0.21}, {"atoms": "Ge3–O2", "group": "O(Si)", "length_ang": 1.792, "bond_order": 0.72, "charge": -0.95, "hydrogen_bonds_accepted": 1, "angle_from_the_leaving_atom": 93}, {"atoms": "Ge3–Si4", "group": "SiH₃", "length_ang": 2.387, "bond_order": 0.9, "charge": 0.47, "angle_from_the_leaving_atom": 76}, {"atoms": "Ge3–O5", "group": "O(Si)", "length_ang": 1.779, "bond_order": 0.74, "charge": -0.96, "hydrogen_bonds_accepted": 0, "angle_from_the_leaving_atom": 72}, {"atoms": "Ge3–F8", "group": "F", "length_ang": 1.813, "bond_order": 0.56, "charge": -0.61, "hydrogen_bonds_accepted": 0, "angle_from_the_leaving_atom": 167}], "other_changing_bonds": [{"atoms": "Si7–H30", "length_ang": 2.218, "bond_order": 0.21}, {"atoms": "O9–H24", "length_ang": 1.61, "bond_order": 0.15}, {"atoms": "O10–H28", "length_ang": 1.256, "bond_order": 0.38}, {"atoms": "O11–H28", "length_ang": 1.165, "bond_order": 0.46}, {"atoms": "O11–H30", "length_ang": 1.035, "bond_order": 0.65}]}, "the products' complex"], "barrier_at_25_C_kJ_per_mol": {"ωB97M-V": 156.9, "PBE0-D3(BJ)": 154.3, "r²SCAN-D4": 148.3, "LC-ωPBE-D3(BJ)": 164.2, "ωB97M-V in C-PCM": 168.6}}, "other_minima": [{"point": "intermediate 2", "what": "an adduct", "molecules": "GeSi₄H₁₃O₂F + 3 H₂O", "free_energy_at_25_C_kJ_per_mol": {"ωB97M-V": 16.7, "PBE0-D3(BJ)": 28.7, "r²SCAN-D4": 22.5, "LC-ωPBE-D3(BJ)": 22.7, "ωB97M-V in C-PCM": 18.3}, "energy_without_thermal_terms_by_ωB97M-V_kJ_per_mol": -43.0, "centre": "Ge3", "centre's_charge": 0.86, "centre's_neighbours": [{"atoms": "Ge3–Si7", "group": "SiH₃, which leaves", "length_ang": 2.395, "bond_order": 0.94, "charge": 0.46}, {"atoms": "Ge3–O2", "group": "O(Si)", "length_ang": 1.813, "bond_order": 0.72, "charge": -0.96, "hydrogen_bonds_accepted": 0, "angle_from_the_leaving_atom": 107}, {"atoms": "Ge3–Si4", "group": "SiH₃", "length_ang": 2.405, "bond_order": 0.93, "charge": 0.43, "angle_from_the_leaving_atom": 138}, {"atoms": "Ge3–O5", "group": "OH(Si)", "length_ang": 2.468, "bond_order": 0.15, "charge": -0.89, "hydrogen_bonds_accepted": 0, "angle_from_the_leaving_atom": 79}, {"atoms": "Ge3–F8", "group": "F", "length_ang": 1.885, "bond_order": 0.48, "charge": -0.61, "hydrogen_bonds_accepted": 1, "angle_from_the_leaving_atom": 100}]}], "net_reaction": {"about": "That bond's reaction with the neutral reagent, between separate molecules in the continuum with no explicit water, each at 1 mol/L but for water, which is pure. Against eight measured equilibria, ωB97M-V's net reactions are 28 kJ/mol (109%) too favourable for the four in which HF replaces a borate's OH, and 6 (47%) off on average for the rest. Against the NBS tables (Wagman et al., J. Phys. Chem. Ref. Data 11, Suppl. 2, 1982), ωB97M-V in SMD hydrates a lone HF 14 kJ/mol (43%) too weakly, and a water 4 kJ/mol (16%) too strongly, which by itself makes the side with HF too high.", "smiles": "F + [SiH3][O][Ge]([SiH3])([SiH3])[O][SiH3] >> [F][Ge]([SiH3])([O][SiH3])[O][SiH3] + [SiH4]", "free_energy_at_25_C_kJ_per_mol": {"ωB97M-V": -68.5, "PBE0-D3(BJ)": -49.6, "r²SCAN-D4": -66.5, "LC-ωPBE-D3(BJ)": -57.7, "CCSD(T)": -59.7, "ωB97M-V in C-PCM": -69.5}, "energy_without_thermal_terms_by_ωB97M-V_kJ_per_mol": -58.6}, "other_saddles_or_held_points": {"about": "These are the structures' own B3LYP-D4 energies, with no thermal terms, above the reactants' complex. None is on the paths above.", "list": [{"between": ["the reactants' complex", "intermediate 2"], "is_a_saddle": true, "energy_kJ_per_mol": 49.6, "changing_bonds_ang": ["O–H 1.15", "Ge–F 2.01", "O–H 1.59", "O–H 1.28"]}, {"between": ["an adduct", "a side reaction's product"], "is_a_saddle": true, "energy_kJ_per_mol": 73.0, "changing_bonds_ang": ["Ge–O 2.09", "O–H 1.41", "F–H 1.25", "F–H 1.46", "O–H 1.17", "O–H 1.03", "O–H 1.07", "O–H 1.12", "O–H 1.26"]}, {"between": ["the reactants' complex", "an adduct"], "is_a_saddle": true, "energy_kJ_per_mol": 76.2, "changing_bonds_ang": ["Ge–O 2.17"]}, {"between": ["the products' complex", "an intermediate with the bond broken and a new group on the centre"], "is_a_saddle": true, "energy_kJ_per_mol": 150.6, "changing_bonds_ang": ["Si–H 2.13", "O–H 1.06", "O–H 1.22", "O–H 1.20"]}, {"between": ["the reactants' complex", "an intermediate with the bond broken and a new group on the centre"], "is_a_saddle": true, "energy_kJ_per_mol": 152.0, "changing_bonds_ang": ["Ge–Si 3.55", "O–H 1.56", "O–H 1.02"]}, {"between": ["intermediate 1", "an intermediate with the bond broken and a new group on the centre"], "is_a_saddle": true, "energy_kJ_per_mol": 154.1, "changing_bonds_ang": ["Ge–Si 3.64"]}]}, "starts_in_the_search": 8547, "series": ["Ge–SiH₃, with SiH₃ or OSiH₃ on the centre, in which what changes is the number of OSiH₃ groups on the centre", "Ge(OSiH₃)₂(SiH₃)–SiH₃ with each etchant"], "structures_ang": {"the separate cluster": ["Si -0.005 -1.655 -2.049", "O -0.300 -0.248 -1.256", "Ge 0.333 0.657 0.190", "Si 0.072 2.978 -0.361", "Si 2.351 -0.391 0.980", "O -0.933 0.296 1.449", "Si -2.214 -0.737 1.462", "H -1.198 -2.535 -1.968", "H 0.291 -1.371 -3.475", "H 1.157 -2.356 -1.442", "H 1.013 3.329 -1.453", "H 0.357 3.797 0.842", "H -1.330 3.180 -0.801", "H 2.025 -1.772 1.409", "H 2.853 0.398 2.132", "H 3.362 -0.408 -0.105", "H -2.766 -0.748 2.838", "H -3.272 -0.299 0.516", "H -1.796 -2.114 1.091"], "the reactants' complex": ["Si 2.379 0.815 -0.530", "O 0.829 0.738 -1.112", "Ge -0.333 -0.678 -1.091", "Si -2.549 0.176 -0.710", "O 0.183 -1.472 0.480", "Si 0.862 -2.923 0.892", "Si 0.286 -2.088 -2.946", "F -2.508 -0.348 3.460", "O -0.311 0.241 2.614", "O -0.322 2.835 1.859", "O -0.547 3.114 -0.865", "H 3.082 -0.468 -0.783", "H 2.384 1.090 0.926", "H 3.063 1.918 -1.243", "H -2.989 0.912 -1.918", "H -3.422 -1.000 -0.479", "H -2.534 1.058 0.477", "H -0.141 -3.776 1.573", "H 2.000 -2.668 1.806", "H 1.344 -3.613 -0.331", "H -0.157 -1.397 -4.181", "H -0.393 -3.399 -2.817", "H 1.759 -2.253 -2.945", "H -0.096 -0.333 1.844", "H -0.297 1.178 2.281", "H -1.598 -0.097 3.094", "H 0.512 3.253 2.121", "H -0.393 2.995 0.885", "H -0.084 3.866 -1.264", "H -0.009 2.324 -1.096"], "saddle 1": ["Si -0.686 2.560 -0.689", "O -0.678 0.994 -0.153", "Ge -0.182 -0.482 -1.161", "Si 0.812 -2.241 0.117", "O 1.290 0.369 -1.965", "Si 2.761 0.819 -1.412", "Si -1.662 -0.721 -3.019", "F -2.042 -1.530 -0.185", "O -0.793 0.557 2.439", "O 1.778 0.066 3.004", "O -2.257 -1.347 2.234", "H -1.156 2.617 -2.096", "H 0.663 3.172 -0.604", "H -1.613 3.318 0.185", "H 2.294 -2.135 0.057", "H 0.377 -2.205 1.530", "H 0.402 -3.522 -0.509", "H 3.112 2.161 -1.944", "H 3.813 -0.142 -1.840", "H 2.783 0.885 0.077", "H -1.932 -2.162 -3.245", "H -1.062 -0.146 -4.252", "H -2.929 -0.011 -2.720", "H -2.224 -1.460 1.190", "H -0.729 0.788 1.466", "H 0.141 0.331 2.714", "H 2.130 0.656 3.689", "H 2.267 0.305 2.199", "H -1.515 -0.404 2.423", "H -3.162 -1.090 2.470"], "intermediate 1": ["Si -0.665 2.551 -0.679", "O -0.724 0.991 -0.117", "Ge -0.276 -0.518 -1.121", "Si 0.821 -2.259 0.099", "O 1.221 0.379 -1.913", "Si 2.704 0.795 -1.380", "Si -1.638 -0.691 -3.075", "F -2.010 -1.425 -0.215", "O -0.773 0.581 2.409", "O 1.721 0.124 2.966", "O -2.253 -1.461 2.321", "H -1.100 2.599 -2.096", "H 0.696 3.128 -0.563", "H -1.592 3.345 0.161", "H 2.299 -2.137 -0.012", "H 0.436 -2.235 1.528", "H 0.405 -3.550 -0.504", "H 3.082 2.133 -1.907", "H 3.738 -0.180 -1.824", "H 2.757 0.855 0.110", "H -1.944 -2.123 -3.325", "H -0.963 -0.129 -4.273", "H -2.906 0.046 -2.842", "H -2.237 -1.502 1.315", "H -0.756 0.783 1.405", "H 0.188 0.373 2.673", "H 2.069 0.732 3.639", "H 2.231 0.324 2.162", "H -1.366 -0.272 2.491", "H -3.167 -1.254 2.568"], "saddle 2": ["Si 0.040 1.814 2.461", "O 0.784 1.616 0.990", "Ge 0.198 1.449 -0.700", "Si 0.808 -0.314 -2.190", "O -1.429 2.175 -0.716", "Si -2.757 2.296 -1.684", "Si -1.823 -0.890 0.368", "F 1.128 2.874 -1.344", "O 1.678 -3.900 -0.045", "O 2.968 -0.072 1.244", "O 1.113 -1.822 1.363", "H -1.285 2.455 2.306", "H -0.112 0.506 3.140", "H 0.929 2.682 3.270", "H -0.454 -0.824 -2.762", "H 1.678 0.254 -3.251", "H 1.531 -1.334 -1.407", "H -2.646 1.386 -2.850", "H -2.868 3.694 -2.173", "H -3.965 1.961 -0.896", "H -2.267 -2.288 0.765", "H -2.668 -0.075 1.322", "H -2.628 -0.729 -0.901", "H 2.378 0.704 1.110", "H 1.045 -4.624 0.094", "H 1.606 -3.682 -0.990", "H 3.509 -0.128 0.440", "H 1.900 -1.158 1.289", "H 1.325 -2.649 0.796", "H 0.282 -1.375 0.952"], "the products' complex": ["Si 0.092 0.098 3.420", "O -0.094 1.048 2.069", "Ge 0.773 1.275 0.528", "Si -0.362 2.586 -1.127", "O 1.331 -0.369 0.087", "Si 2.814 -1.121 0.022", "Si 0.402 -1.008 -3.212", "F 2.310 2.042 1.026", "O -2.967 -0.533 -0.366", "O -0.870 -2.102 0.467", "O -2.853 1.637 1.369", "H -1.214 -0.533 3.716", "H 1.120 -0.942 3.181", "H 0.504 0.955 4.556", "H 0.681 2.961 -2.104", "H -1.407 1.728 -1.715", "H -0.906 3.757 -0.409", "H 3.569 -0.878 1.273", "H 3.591 -0.616 -1.134", "H 2.543 -2.567 -0.135", "H 1.090 0.287 -2.992", "H 1.211 -2.105 -2.629", "H 0.246 -1.235 -4.671", "H -2.925 0.875 0.748", "H -1.966 1.529 1.757", "H -2.217 -1.117 -0.092", "H -0.773 -2.889 -0.092", "H -0.071 -1.564 0.285", "H -2.719 -0.223 -1.251", "H -0.934 -0.976 -2.573"], "saddle 3": ["Si -0.165 1.255 2.465", "O 0.497 1.158 0.947", "Ge -0.186 1.125 -0.709", "Si 0.737 -0.368 -2.327", "O -1.914 1.482 -0.474", "Si -3.289 1.647 -1.370", "Si -1.819 -1.788 -0.172", "F 0.366 2.769 -1.236", "O 3.258 1.095 0.703", "O 3.159 -1.517 0.717", "O 0.912 -1.896 1.527", "H 0.934 0.989 3.422", "H -0.706 2.617 2.696", "H -1.249 0.263 2.639", "H -0.393 -0.936 -3.089", "H 1.618 0.433 -3.215", "H 1.510 -1.387 -1.595", "H -3.090 1.123 -2.743", "H -3.639 3.088 -1.452", "H -4.390 0.917 -0.702", "H -1.996 -3.293 -0.307", "H -2.915 -1.501 0.835", "H -2.532 -1.359 -1.437", "H 3.275 -0.514 0.648", "H 2.290 1.238 0.806", "H 3.487 1.506 -0.145", "H 3.281 -1.873 -0.178", "H 1.979 -1.725 1.091", "H 0.831 -2.823 1.810", "H 0.149 -1.725 0.848"], "intermediate 2": ["Si 2.341 -2.918 0.181", "O 0.950 -2.057 0.296", "Ge 0.524 -0.313 0.552", "Si 1.424 0.989 -1.259", "O -1.281 -0.884 -1.032", "Si -1.176 -2.155 -2.092", "Si -1.379 -0.267 2.007", "F 1.886 0.083 1.792", "O 0.971 2.670 2.312", "O -0.829 3.080 0.234", "O -2.391 1.464 -1.365", "H 3.433 -2.104 -0.412", "H 2.782 -3.394 1.518", "H 2.083 -4.095 -0.685", "H 0.379 1.405 -2.218", "H 2.135 2.168 -0.712", "H 2.398 0.101 -1.944", "H -2.240 -2.016 -3.117", "H 0.147 -2.163 -2.762", "H -1.361 -3.419 -1.346", "H -2.377 0.717 1.536", "H -0.936 0.082 3.379", "H -1.959 -1.632 2.000", "H -0.400 3.764 -0.301", "H 1.435 1.809 2.279", "H 0.544 2.689 3.182", "H -0.203 2.907 0.977", "H -1.843 2.024 -0.761", "H -3.286 1.497 -0.996", "H -1.772 -0.033 -1.245"]}, "run_times": ["search by a learned potential (OrbMol-v2) plus a model of solvation (30 atoms): 809 s on 32 vCPUs (Intel Xeon).", "convergence of saddles, with the descents to their ends, by B3LYP-D4 in C-PCM water, in PySCF, 10 runs (30 atoms): 151 to 1,880 s each on 16 vCPUs (AMD EPYC, Intel Xeon).", "relaxation of the lowest candidates by B3LYP-D4 in C-PCM water, in PySCF, 4 runs (30 atoms): 571 to 2,257 s each on 16 vCPUs (AMD EPYC, Intel Xeon).", "vibrations by B3LYP-D4 in C-PCM water, in PySCF, 7 runs (30 atoms): 748 to 1,873 s each on 32 vCPUs (AMD EPYC, Intel Xeon).", "def2-TZVPD single points in PySCF, in four functionals in SMD water, and in ωB97M-V also in C-PCM and a vacuum, 10 runs (30 atoms): 602 to 1,184 s each on 8 vCPUs (AMD EPYC, Intel Xeon).", "search by a learned potential (OrbMol-v2) plus a model of solvation, 3 runs (11 to 19 atoms): 171 to 238 s each on 16 vCPUs (AMD EPYC).", "relaxation of the lowest candidates by B3LYP-D4 in C-PCM water, in PySCF, 2 runs (16 to 19 atoms): 267 to 335 s each on 8 vCPUs (AMD EPYC, Intel Xeon).", "vibrations by B3LYP-D4 in C-PCM water, in PySCF, 2 runs (16 to 19 atoms): 241 to 333 s each on 16 vCPUs (AMD EPYC).", "relaxation of the lowest candidates by B3LYP-D4 in C-PCM water, in PySCF, 3 runs (2 to 11 atoms): 12 to 117 s each on 4 vCPUs (AMD EPYC).", "vibrations by B3LYP-D4 in C-PCM water, in PySCF, 3 runs (2 to 11 atoms): 7 to 113 s each on 4 vCPUs (AMD EPYC).", "search by a learned potential (OrbMol-v2) plus a model of solvation, 2 runs (2 to 5 atoms): 11 to 16 s each on 4 vCPUs (AMD EPYC).", "def2-TZVPD single points in PySCF, in four functionals in SMD water, and in ωB97M-V also in C-PCM and a vacuum, 5 runs (2 to 19 atoms): 11 to 340 s each on 4 vCPUs (AMD EPYC)."]}